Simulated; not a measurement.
{"formula": "CuZnGaSe3", "space_group": "Cm", "property": "point defect", "of": {"defect": "Ga vacancy"}, "method": {"name": "r²SCAN supercell at one k-point, searched from several starting structures in PBEsol, corrected for its size, and set against HSE06's band edges", "program": "VASP 6.6.1, with our DFT code for the band edges and the permittivity, and pydefect 0.10.1 for the correction", "known_error": "This sort of defect wasn't checked systematically, but donors' levels deeper than 0.1 eV were 0.4 eV from measured ones on average, and anion vacancies' 0.6 eV; formation energies were 0.5 eV off for Schottky and Frenkel pairs, nearly all in halides, and a like calculation of neutral oxygen vacancies was 0.8 eV off."}, "notes": ["Charges from +3 to −3 were calculated, in a supercell of 48 atoms whose images lie 9.7 Å apart. There, at one mean-value k-point, away from Γ, VASP relaxed 33 defect structures with PBEsol, and then, with r²SCAN, the best at each charge that the defect held. A relaxation stops, often at its first step in the second functional, once it is predicted to gain under 4 meV more in the first or 8 meV in the second, and that gain is counted. One that runs out of steps may have up to 50 meV left. The size correction (after Kumagai and Oba) uses a static permittivity of 10.3 to 10.9 by axis, from our DFT code's perturbation theory with r²SCAN. That functional gives this crystal a direct gap of only 0.43 eV, so the permittivity is a rough one, from a coarse k-mesh that avoids the points of high symmetry.", "The remaining notes are on the crystal's structure and ground state.", "r²SCAN puts Cu's and Ag's filled d levels too high, so such a compound's gap is typically 0.6 to 1.1 eV too narrow, and can close."], "caution": "Some of these results are doubtful; see the notes after them.", "structure": {"cell": {"a": 13.153, "b": 3.971, "c": 5.63, "beta": 115.33}, "sites": [["Cu", "2a", 0, 0, 0], ["Zn", "2a", 0.3358, 0, 0.3422], ["Ga", "2a", 0.6635, 0, 0.6838], ["Se", "2a", 0.1636, 0, 0.4212], ["Se", "2a", 0.4996, 0, 0.763], ["Se", "2a", 0.8347, 0, 0.0857]], "relaxed_in": "r²SCAN", "starting_structure": "a calculated one from the Materials Project"}, "values": {"host_band_gap_eV": 1.19, "stable_charges": [-1, -2, -3], "further_charges_may_be_stable": true, "transition_levels": [{"charges": "-1/-2", "above_valence_band_eV": null, "below_conduction_band_eV": null}, {"charges": "-2/-3", "above_valence_band_eV": 1.16, "below_conduction_band_eV": 0.03}], "formation_energy_with_fermi_level_at_valence_band_top_eV": {"-1": null, "-2": 2.29, "-3": 3.46}, "formation_energy_with_fermi_level_in_mid_gap_eV": 1.1, "growth_for_these_energies": {"favours_the_defect": "most", "chemical_potentials_from_elements_at_0_K_eV": {"Ga": -1.76}, "in_equilibrium_with": ["the phases into which the crystal would decompose, in its place", "solid ZnSe from the Materials Project", "solid CuGaSe₂ from the Materials Project", "solid Cu₂GaSe₃ from OQMD", "solid ZnGa₂Se₄ from the Materials Project"]}, "opposite_growth": {"chemical_potentials_from_elements_at_0_K_eV": {"Ga": -0.51}, "in_equilibrium_with": ["the phases into which the crystal would decompose, in its place", "elemental Cu", "solid ZnSe from the Materials Project", "solid CuGaSe₂ from the Materials Project", "solid ZnGa₂Se₄ from the Materials Project"], "adds_to_formation_energy_eV": 1.25}, "unpaired_electrons": {"-2": 1, "-3": 0}}, "ground_state": {"method": "r²SCAN", "program": "our DFT code", "energy_above_hull_meV_per_atom": 15, "magnetic_order": "none"}, "notes_on_the_results": {"notes": ["Aligned by the mean electrostatic potential, HSE06's valence-band top lies 0.56 eV below r²SCAN's, and its conduction-band bottom 0.20 eV above r²SCAN's, whose gap is 0.43 eV with the supercell's settings. Unless it is said below, a deep level stays put while those edges move, so its depth changes by that edge's shift.", "The level (−1/−2) isn't given: a further hole may well be held like the one before it, but this method can't show how deeply. It isn't known whether the defect can turn positive.", "At a charge of −3, its 4 nearest Se (at first 2.38 to 2.48 Å away) move about 0.1 Å inwards. At a charge of −2, with one unpaired electron and 58% of the atoms' spin on one Se and two Cu, its 4 nearest Se (at first 2.38 to 2.48 Å away) move about 0.1 Å inwards.", "At a charge of +1 it or the atoms near it can rearrange, but the best such structure that was found misses being stable by 0.55 eV where it comes nearest: one Se atom nearby moves 1.8 Å towards the site, and then has 2 Se at 2.50 Å and 1 Ga at 2.80 Å.", "These energies put the crystal 15 meV per atom above its competing phases of other formulas, which is within the functional's error, so it is taken as level with them, which narrows the chemical potentials' range or fixes them.", "At a charge of −1 or above, the vacancy's holes can bond the anions around it in many ways. So further starting structures brought those anions together, or moved one towards the empty site. The most promising new structures, if any, were also relaxed in r²SCAN, and count where it finds them clearly lower. A still lower one isn't ruled out. That near the conduction-band bottom, and at so high a charge, (−2/−3) may not lie in the gap at all, given the error of the correction for the cell's size.", "These further numbers aren't settled. By r²SCAN's own states, at +3, +2, +1, 0, −1, −2 and −3, (0/−1) lies 0.80 eV inside the valence band, and (−1/−2) lies 0.46 eV inside the valence band. A carrier in a wide orbital is counted from its band edge there, and moves with it from r²SCAN to HSE06. The energy of so spread a hole depends on the cell. At its one k-point, the perfect crystal's highest filled level lies 0.43 eV below the valence-band top.", "With the Fermi level at the conduction-band bottom, Zn on Ga's site and a distant vacancy of Zn together cost 1.4 eV less, so there this vacancy may turn into such a pair. Whether a charge more positive than −1 is stable isn't known, since that turns on an energy that this method can't give.", "These numbers aren't settled, and are only for information. With the Fermi level at the valence-band top, the formation energy came out at 3.40 eV at a charge of +3, 2.84 eV at +2, 2.62 eV at +1, 2.07 eV or less at 0 and 2.12 eV or less at −1. A bound isn't a run's energy, but that of the next charge with a weakly bound carrier added.", "With the Fermi level less than 0.04 eV below the conduction-band bottom its energy is below zero, so it would form until it had pushed the Fermi level back.", "The size correction reaches 2.2 eV, so the energy at a charge of −3 is less sure. The level (−2/−3) lies inside r²SCAN's own conduction band, and would leave the gap if it moved with that edge to HSE06's. The depth of the level (−2/−3) is nearly all the valence-band top's move to HSE06's and the size correction, so it may in truth be shallow. Only the nearest neighbours are listed, so longer bonds may be left out."]}, "run_times": {"this_property": ["Our DFT code, r²SCAN single point (6 atoms, 64 k-points): 9 s on 4 vCPUs (AMD EPYC).", "Our DFT code, HSE06 single point with band energies (6 atoms, 135 k-points, bands at 3 k-points): 2.0 min on 16 vCPUs (AMD EPYC).", "Our DFT code, r²SCAN single point with band energies (6 atoms, 135 k-points, bands at 4 k-points): 13 s on 4 vCPUs (AMD EPYC).", "Our DFT code, r²SCAN DFPT permittivity and Born charges with their ground state (6 atoms, 72 k-points): 1.7 min on 16 vCPUs (AMD EPYC).", "Our DFT code, r²SCAN DFPT Γ-point phonons with their ground state (6 atoms, 72 k-points): 6.8 min on 16 vCPUs (AMD EPYC).", "pydefect, finite-size charge corrections, 47 runs: 2 to 5 s each on 4 vCPUs, summing to 1.8 min.", "Its runs, timed or not, include those on the perfect crystal, and any on an element, but not those behind its hull of competing phases."]}}